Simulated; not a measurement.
{"series": "The residual resistivity of amorphous Ta–N–O with Ta:N about 3:2", "what_changes": "the share of O", "about": "These values are gathered from the members' own records, and the series may have further members that aren't given here. A pair of members is compared in the methods that have both. The methods disagree on it if two put it in opposite orders, each by more than any stated margin, and it's otherwise too close to tell if one is within that margin. Signs are counted likewise. A percentage is null where the mean size is within the margin. Agreement between methods doesn't show that they're right.", "quantities": [{"quantity": "the residual resistivity, in µΩ·cm", "methods_and_checks": ["The Kubo–Greenwood formula on plane-wave DFT in VASP, with our own extrapolation from an added scattering rate η to none, in three glasses of about 140 atoms that a learned potential quenched, with their atoms at rest after relaxations by a learned potential and then PBEsol. The cells' scatter leaves a value unsure by several per cent or more, in all the methods alike, so close members' order is unsure. We haven't tested the size of the glass's cell, or the speed of its quench. This method missed its lab check on glasses. r²SCAN (or PBEsol, for one with moments) was off by a factor of 1.5 on average, where our limit for passing is 1.35, against the measured resistivities of 14 amorphous alloys of transition metals with Si, Al or N. It was too low for 12 of them, and sevenfold too low for the richest in Si. It also put two of Ti with Si in the wrong order, among three pairs that differ only in composition. All were of two elements, only one had N, and none had Cu, Ru, Rh, Ir, B, C, O or two transition metals."], "members": [{"member": "10.0 at.% O", "note": "Above about 300 µΩ·cm, localisation and the functionals' too small gaps matter, so the true value may be far higher.", "r²SCAN": 314.0, "PBEsol": 285.0, "LDA": 280.0}, {"member": "25.0 at.% O", "note": "Above about 300 µΩ·cm, localisation and the functionals' too small gaps matter, so the true value may be far higher.", "r²SCAN": 565.0, "PBEsol": 502.0, "LDA": 494.0}], "agreement": {"margin": 10.0, "all methods": {"on_each_member's_sign": {"agree": 2, "disagree": 0}, "on_each_pair's_order": {"agree": 1, "disagree": 0}}, "PBEsol against r²SCAN": {"on_each_member's_sign": {"agree": 2, "disagree": 0}, "on_each_pair's_order": {"agree": 1, "disagree": 0}, "mean_difference": -46.0, "mean_absolute_difference_as_percent_of_the_mean_size": 10.5, "mean_absolute_difference_in_changes_between_members_as_percent_of_their_mean_size": 13.5}, "LDA against r²SCAN": {"on_each_member's_sign": {"agree": 2, "disagree": 0}, "on_each_pair's_order": {"agree": 1, "disagree": 0}, "mean_difference": -52.5, "mean_absolute_difference_as_percent_of_the_mean_size": 11.9, "mean_absolute_difference_in_changes_between_members_as_percent_of_their_mean_size": 14.7}}}]}